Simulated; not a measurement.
{"formula": "VNiSi", "space_group": "P2_1/m", "property": "orbital make-up of the electronic states", "method": {"name": "r²SCAN, with Löwdin's projections of the states", "program": "our DFT code", "known_error": "In our tests on 61 crystals, our DFT code and VASP agreed within 0.05 eV on a centre and 1 point on a share nine times in ten, but another choice of orbitals often changes a share by 10 to 60% of itself, and typically moves a centre by 0.1 eV, or by 0.3 for an early metal's d and 0.7 for a metal's p."}, "notes": ["Our DFT code projects the states on free atoms' orbitals, made orthogonal by Löwdin's method, and our own script averages over energy, so counts and shares are approximate.", "A shell's centre is the mean energy of the middle 80% of its filled states, over all its element's atoms, and its marks are the means around their 10% and 90% points. Its count includes its share of the bonds, so a formally empty shell has one too.", "Energies are from the Fermi level, and states are counted down to −12 eV, or −17 for V 3d and Si 3p. A shell may have gaps between its marks, so its centre is a mean and needn't be a level. Weight in a distant band can pull a mark far out, and the centre too.", "Densities of states are of both spins, and are converged to about 5%, except beside narrow peaks and in dips. Those at the Fermi level are averaged over about 0.1 eV, so beside a steep edge they take in its tail.", "The rest of the states lies in shells that aren't named, such as most elements' outer s, or in no orbital, as between the atoms. Most metals' empty p shells aren't projected on, so their neighbours' counts and shares take in part of that weight.", "The remaining notes are on the crystal's structure and ground state.", "r²SCAN can give a metal moments that are too large, or that the real one lacks, and can choose the wrong order."], "caution": "The crystal's structure or ground state is in some doubt; see the notes after the results.", "structure": {"cell": {"a": 5.959, "b": 3.601, "c": 10.199, "beta": 90.16}, "sites": [["V", "2e", 0.0204, 0.25, 0.2103], ["V", "2e", 0.5289, 0.25, 0.1216], ["V", "2e", 0.6569, 0.25, 0.4186], ["Ni", "2e", 0.0049, 0.25, 0.5887], ["Ni", "2e", 0.1436, 0.25, 0.9609], ["Ni", "2e", 0.6396, 0.25, 0.7027], ["Si", "2e", 0.2433, 0.25, 0.4153], ["Si", "2e", 0.2705, 0.25, 0.7492], ["Si", "2e", 0.7618, 0.25, 0.9161]], "relaxed_in": "r²SCAN", "starting_structure": "a calculated one from the Alexandria database"}, "values": {"filled_shells": {"V 3d": {"electrons_per_atom": 4.0, "centre_eV": -1.99, "lower_mark_eV": -5.1, "upper_mark_eV": -0.4}, "Ni 3d": {"electrons_per_atom": 8.8, "centre_eV": -2.78, "lower_mark_eV": -4.5, "upper_mark_eV": -1.3}, "Si 3p": {"electrons_per_atom": 3.2, "centre_eV": -4.13, "lower_mark_eV": -6.5, "upper_mark_eV": -1.5}}, "states_at_the_fermi_level_per_eV_per_atom": 0.53, "mean_states_per_eV_per_atom_in_ranges_from_the_fermi_level": {"−1.5 to 0 eV": 0.76, "−0.3 to 0 eV": 0.5, "0 to 0.3 eV": 0.64, "0 to 1.5 eV": 0.78}, "shares_at_the_fermi_level_percent": {"V 3d": 64, "Ni 3d": 25, "Si 3p": 7, "the rest": 5}, "states_at_the_fermi_level_per_eV_per_atom_of_its_element": {"V 3d": 1.02, "Ni 3d": 0.39, "Si 3p": 0.11}}, "ground_state": {"method": "r²SCAN", "program": "our DFT code", "energy_above_hull_meV_per_atom": 12, "magnetic_order": "antiferromagnetic"}, "notes_on_the_results": {"notes": ["Within 1.5 eV of the Fermi level the density of states, per eV and atom and averaged over about 0.1 eV, is highest (1.06) at the lower end of that range. Within 1.5 eV of the Fermi level it is lowest (0.49) at −0.15 eV.", "The remaining notes are on the crystal's structure and ground state.", "The crystal lies 12 meV per atom above another structure of this formula, one from the Materials Project in space group Pnma.", "In its magnetic order, a distortion shifts atoms by up to 0.01 Å, which is averaged out in the structure that is given."]}, "run_times": {"this_property": ["Our DFT code, r²SCAN single point with density of states (36 atoms, 120 k-points, 693-point k-mesh for the density of states, spin-polarised): 4.5 min on 16 vCPUs (AMD EPYC)."]}}